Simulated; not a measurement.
{"series": "A free film of monoclinic (P2₁/c) Hf0.5Zr0.5O2 with (110) faces, 8 layers of cations thick, at its crystal's own lattice, with n × (NH3 taken up) on each face of the cell", "what_changes": "the number n", "about": "These values are gathered from the members' own records, and the series may have further members that aren't given here. A pair of members is compared in the methods that have both. The methods disagree on it if two put it in opposite orders, each by more than any stated margin, and it's otherwise too close to tell if one is within that margin. Signs are counted likewise. A percentage is null where the mean size is within the margin. Agreement between methods doesn't show that they're right.", "quantities": [{"quantity": "the mean surface energy of its two faces, against free NH3 at 0 K, in J/m²", "methods_and_checks": ["Single points, in VASP unless another code is named, on r²SCAN+rVV10 structures that the learned potential PET-MAD searched, at 0 K with static nuclei. One-shot HSE06 is HSE06's energy and levels on r²SCAN+rVV10's orbitals, without self-consistency. r²SCAN+rVV10's adsorption energies of water, with no vibrations, against 10 heats measured on oxides' powders: 39% off on average (our mark is 25%), and 10 are too large in size; the changes between them are 59% off (mark 50%), and 26 of 33 go the right way. This missed our marks. r²SCAN+rVV10's adsorption energies of water and ammonia, with no vibrations, against 6 from thermal desorption off single faces of TiO2 and MgO: 24% off on average (our mark is 25%), and 5 are too large in size; the changes between them are 40% off (mark 50%), and 6 of 6 go the right way. This met our marks. r²SCAN+rVV10's surface energies with water, against 7 measured on powders: 62% off on average (our mark is 25%), and 0 are too large in size; the changes between them are 92% off (mark 50%), and 13 of 17 go the right way. This missed our marks. A search with twice the effort, from another seed, found a lower form, by over 0.02 J/m², in 3 of 34 films with an ending or moved ions that keep their phase. The largest gain was 0.09 J/m², or 8% of their mean surface energy. The records give the forms so found, but a film with no such start may have missed as much."], "members": [{"member": "n = 1", "note": "The first empty level of the film lies so near the vacuum's that it may be a state of the vacuum.", "r²SCAN+rVV10": 1.139, "r²SCAN": 0.977, "PBEsol": 0.84, "LDA": 0.878, "one-shot HSE06": 0.903}, {"member": "n = 3", "note": "Some of its molecules are on no cation, and its levels depend on how those are turned, so they aren't compared.", "r²SCAN+rVV10": 0.344, "r²SCAN": 0.312, "PBEsol": 0.211, "LDA": 0.017, "one-shot HSE06": 0.342}], "agreement": {"margin": 0.02, "all methods": {"on_each_member's_sign": {"agree": 1, "disagree": 0, "too_close_to_tell": 1}, "on_each_pair's_order": {"agree": 1, "disagree": 0}}, "r²SCAN against r²SCAN+rVV10": {"on_each_member's_sign": {"agree": 2, "disagree": 0}, "on_each_pair's_order": {"agree": 1, "disagree": 0}, "mean_difference": -0.097, "mean_absolute_difference_as_percent_of_the_mean_size": 13.1, "mean_absolute_difference_in_changes_between_members_as_percent_of_their_mean_size": 16.4}, "PBEsol against r²SCAN+rVV10": {"on_each_member's_sign": {"agree": 2, "disagree": 0}, "on_each_pair's_order": {"agree": 1, "disagree": 0}, "mean_difference": -0.216, "mean_absolute_difference_as_percent_of_the_mean_size": 29.1, "mean_absolute_difference_in_changes_between_members_as_percent_of_their_mean_size": 20.9}, "LDA against r²SCAN+rVV10": {"on_each_member's_sign": {"agree": 1, "disagree": 0, "too_close_to_tell": 1}, "on_each_pair's_order": {"agree": 1, "disagree": 0}, "mean_difference": -0.294, "mean_absolute_difference_as_percent_of_the_mean_size": 39.6, "mean_absolute_difference_in_changes_between_members_as_percent_of_their_mean_size": 8.3}, "one-shot HSE06 against r²SCAN+rVV10": {"on_each_member's_sign": {"agree": 2, "disagree": 0}, "on_each_pair's_order": {"agree": 1, "disagree": 0}, "mean_difference": -0.119, "mean_absolute_difference_as_percent_of_the_mean_size": 16.0, "mean_absolute_difference_in_changes_between_members_as_percent_of_their_mean_size": 29.4}}}, {"quantity": "the film's energy over the compound's usual crystal, against free NH3 at 0 K, in meV per cation", "methods_and_checks": ["Single points, in VASP unless another code is named, on r²SCAN+rVV10 structures that the learned potential PET-MAD searched, at 0 K with static nuclei. One-shot HSE06 is HSE06's energy and levels on r²SCAN+rVV10's orbitals, without self-consistency. r²SCAN+rVV10's adsorption energies of water, with no vibrations, against 10 heats measured on oxides' powders: 39% off on average (our mark is 25%), and 10 are too large in size; the changes between them are 59% off (mark 50%), and 26 of 33 go the right way. This missed our marks. r²SCAN+rVV10's adsorption energies of water and ammonia, with no vibrations, against 6 from thermal desorption off single faces of TiO2 and MgO: 24% off on average (our mark is 25%), and 5 are too large in size; the changes between them are 40% off (mark 50%), and 6 of 6 go the right way. This met our marks. r²SCAN+rVV10's surface energies with water, against 7 measured on powders: 62% off on average (our mark is 25%), and 0 are too large in size; the changes between them are 92% off (mark 50%), and 13 of 17 go the right way. This missed our marks. A search with twice the effort, from another seed, found a lower form, by over 0.02 J/m², in 3 of 34 films with an ending or moved ions that keep their phase. The largest gain was 0.09 J/m², or 8% of their mean surface energy. The records give the forms so found, but a film with no such start may have missed as much."], "members": [{"member": "n = 1", "note": "The first empty level of the film lies so near the vacuum's that it may be a state of the vacuum.", "r²SCAN+rVV10": 339.9, "r²SCAN": 291.6, "PBEsol": 250.4, "LDA": 261.8, "one-shot HSE06": 269.2}, {"member": "n = 3", "note": "Some of its molecules are on no cation, and its levels depend on how those are turned, so they aren't compared.", "r²SCAN+rVV10": 103.1, "r²SCAN": 93.3, "PBEsol": 63.1, "LDA": 5.4, "one-shot HSE06": 102.1}], "agreement": {"margin": 3.0, "all methods": {"on_each_member's_sign": {"agree": 2, "disagree": 0}, "on_each_pair's_order": {"agree": 1, "disagree": 0}}, "r²SCAN against r²SCAN+rVV10": {"on_each_member's_sign": {"agree": 2, "disagree": 0}, "on_each_pair's_order": {"agree": 1, "disagree": 0}, "mean_difference": -29.0, "mean_absolute_difference_as_percent_of_the_mean_size": 13.1, "mean_absolute_difference_in_changes_between_members_as_percent_of_their_mean_size": 16.3}, "PBEsol against r²SCAN+rVV10": {"on_each_member's_sign": {"agree": 2, "disagree": 0}, "on_each_pair's_order": {"agree": 1, "disagree": 0}, "mean_difference": -64.7, "mean_absolute_difference_as_percent_of_the_mean_size": 29.2, "mean_absolute_difference_in_changes_between_members_as_percent_of_their_mean_size": 20.9}, "LDA against r²SCAN+rVV10": {"on_each_member's_sign": {"agree": 2, "disagree": 0}, "on_each_pair's_order": {"agree": 1, "disagree": 0}, "mean_difference": -87.9, "mean_absolute_difference_as_percent_of_the_mean_size": 39.7, "mean_absolute_difference_in_changes_between_members_as_percent_of_their_mean_size": 8.3}, "one-shot HSE06 against r²SCAN+rVV10": {"on_each_member's_sign": {"agree": 2, "disagree": 0}, "on_each_pair's_order": {"agree": 1, "disagree": 0}, "mean_difference": -35.8, "mean_absolute_difference_as_percent_of_the_mean_size": 16.2, "mean_absolute_difference_in_changes_between_members_as_percent_of_their_mean_size": 29.4}}}, {"quantity": "the energy of the change from the bare film, against free NH3 at 0 K, in eV for each (NH3 taken up)", "methods_and_checks": ["Single points, in VASP unless another code is named, on r²SCAN+rVV10 structures that the learned potential PET-MAD searched, at 0 K with static nuclei. One-shot HSE06 is HSE06's energy and levels on r²SCAN+rVV10's orbitals, without self-consistency. r²SCAN+rVV10's adsorption energies of water, with no vibrations, against 10 heats measured on oxides' powders: 39% off on average (our mark is 25%), and 10 are too large in size; the changes between them are 59% off (mark 50%), and 26 of 33 go the right way. This missed our marks. r²SCAN+rVV10's adsorption energies of water and ammonia, with no vibrations, against 6 from thermal desorption off single faces of TiO2 and MgO: 24% off on average (our mark is 25%), and 5 are too large in size; the changes between them are 40% off (mark 50%), and 6 of 6 go the right way. This met our marks. r²SCAN+rVV10's surface energies with water, against 7 measured on powders: 62% off on average (our mark is 25%), and 0 are too large in size; the changes between them are 92% off (mark 50%), and 13 of 17 go the right way. This missed our marks. A search with twice the effort, from another seed, found a lower form, by over 0.02 J/m², in 3 of 34 films with an ending or moved ions that keep their phase. The largest gain was 0.09 J/m², or 8% of their mean surface energy. The records give the forms so found, but a film with no such start may have missed as much."], "members": [{"member": "n = 1", "note": "The first empty level of the film lies so near the vacuum's that it may be a state of the vacuum.", "r²SCAN+rVV10": -1.586, "r²SCAN": -1.426, "PBEsol": -1.456, "LDA": -1.816, "one-shot HSE06": -1.288}, {"member": "n = 3", "note": "Some of its molecules are on no cation, and its levels depend on how those are turned, so they aren't compared.", "r²SCAN+rVV10": -1.16, "r²SCAN": -1.004, "PBEsol": -0.985, "LDA": -1.289, "one-shot HSE06": -0.875}], "agreement": {"margin": 0.03, "all methods": {"on_each_member's_sign": {"agree": 2, "disagree": 0}, "on_each_pair's_order": {"agree": 1, "disagree": 0}}, "r²SCAN against r²SCAN+rVV10": {"on_each_member's_sign": {"agree": 2, "disagree": 0}, "on_each_pair's_order": {"agree": 1, "disagree": 0}, "mean_difference": 0.158, "mean_absolute_difference_as_percent_of_the_mean_size": 11.5, "mean_absolute_difference_in_changes_between_members_as_percent_of_their_mean_size": 0.9}, "PBEsol against r²SCAN+rVV10": {"on_each_member's_sign": {"agree": 2, "disagree": 0}, "on_each_pair's_order": {"agree": 1, "disagree": 0}, "mean_difference": 0.153, "mean_absolute_difference_as_percent_of_the_mean_size": 11.1, "mean_absolute_difference_in_changes_between_members_as_percent_of_their_mean_size": 10.6}, "LDA against r²SCAN+rVV10": {"on_each_member's_sign": {"agree": 2, "disagree": 0}, "on_each_pair's_order": {"agree": 1, "disagree": 0}, "mean_difference": -0.179, "mean_absolute_difference_as_percent_of_the_mean_size": 13.1, "mean_absolute_difference_in_changes_between_members_as_percent_of_their_mean_size": 23.7}, "one-shot HSE06 against r²SCAN+rVV10": {"on_each_member's_sign": {"agree": 2, "disagree": 0}, "on_each_pair's_order": {"agree": 1, "disagree": 0}, "mean_difference": 0.291, "mean_absolute_difference_as_percent_of_the_mean_size": 21.2, "mean_absolute_difference_in_changes_between_members_as_percent_of_their_mean_size": 3.1}}}, {"quantity": "the mean surface stress, in N/m", "methods_and_checks": ["Single points, in VASP unless another code is named, on r²SCAN+rVV10 structures that the learned potential PET-MAD searched, at 0 K with static nuclei. One-shot HSE06 is HSE06's energy and levels on r²SCAN+rVV10's orbitals, without self-consistency. It hasn't been checked against measurements. A search with twice the effort, from another seed, found a lower form, by over 0.02 J/m², in 3 of 34 films with an ending or moved ions that keep their phase. The largest gain was 0.09 J/m², or 8% of their mean surface energy. The records give the forms so found, but a film with no such start may have missed as much."], "members": [{"member": "n = 1", "note": "The first empty level of the film lies so near the vacuum's that it may be a state of the vacuum.", "r²SCAN+rVV10": -0.86}, {"member": "n = 3", "note": "Some of its molecules are on no cation, and its levels depend on how those are turned, so they aren't compared.", "r²SCAN+rVV10": -0.01}]}]}